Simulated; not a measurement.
{"formula": "MgTa2Pd9", "space_group": "I4/mmm", "property": "relaxed structure and formation energy", "method": {"name": "r²SCAN", "program": "dft", "known_error": "On alloys and other crystals with few anions or none in our tests, it missed measured formation enthalpies by 0.05 eV per atom and volumes by 1.5% on average. Its competing phases and elements may have used any of our builds. Put on one zero, their energies agreed within 0.13 meV per atom in nine of ten, but about one magnetic run in fifty ended in another state."}, "notes": ["A learned potential took the relaxation's first steps, and DFT finished it. No distortion of lower symmetry was looked for, except any that an order of spins or orbitals brings, so the crystal may be unstable against one.", "The values with spin–orbit coupling rest on a further run, with no atom moved. All the others leave it out.", "The hull is built from a list of measured and predicted phases of these elements, in the same method. Most of those were relaxed by a learned potential and then loosely by DFT, which in a few left the potential's cell as it was.", "In our tests the cohesive energies of 22 transition metals missed by 0.4 eV per atom on average, and a compound carries its elements' errors in proportion.", "The states at the Fermi level are averaged over about 0.1 eV.", "A label such as Pd1 counts that element's sites, in the structure's order.", "The formation energy is relative to hcp Mg, bcc Ta and fcc Pd (ferromagnetic in r²SCAN, unlike the real metal; the moments lower that metal by about 10 meV per Pd atom)."], "values": {"formation_energy_eV_per_atom": -0.481, "energy_above_hull_meV_per_atom": 51, "cohesive_energy_eV_per_atom": 5.03, "band_gap_eV": 0.0, "states_at_fermi_level_per_eV_per_atom": 0.25, "unenhanced_sommerfeld_coefficient_mJ_per_K2_per_mol_of_atoms": 0.58, "density_g_per_cm3": 12.17, "volume_Å3_per_atom": 15.29, "magnetic_order": "none", "formation_energy_with_spin_orbit_eV_per_atom": -0.481, "band_gap_with_spin_orbit_eV": 0.0, "states_at_fermi_level_with_spin_orbit_per_eV_per_atom": 0.25, "dimensions_of_bonding": 3, "is_polar": false, "nearest_neighbours_Å": {"Pd–Pd": 2.72, "Ta–Pd": 2.72, "Mg–Pd": 2.79}, "neighbours": {"Mg": "12 Pd (4 at 2.79 and 8 at 2.83 Å) [cuboctahedron]", "Ta": "12 Pd (4 at 2.72, 4 at 2.79 and 4 at 2.80 Å) [cuboctahedron]", "Pd1": "4 Mg at 2.79 Å and 8 Pd at 2.83 Å [cuboctahedron]", "Pd2": "8 Pd (4 at 2.79 and 4 at 2.80 Å) and 4 Ta at 2.80 Å [cuboctahedron]", "Pd3": "8 Pd (4 at 2.72 and 4 at 2.80 Å) and 4 Ta at 2.79 Å [cuboctahedron]", "Pd4": "2 Ta at 2.72 Å, 8 Pd (2 at 2.72, 4 at 2.79 and 2 at 2.83 Å) and 2 Mg at 2.83 Å [cuboctahedron]"}, "shortest_distances_of_other_pairs_Å": {"Mg–Mg": 3.95, "Ta–Ta": 3.95}, "lowest_mixture_of_other_formulas": [{"formula": "MgTaPd6", "space_group": "P4/mmm", "share_of_atoms": 0.667, "formation_energy_eV_per_atom": -0.558, "structure_is_by_analogy": true}, {"formula": "TaPd3", "space_group": "I4/mmm", "share_of_atoms": 0.333, "formation_energy_eV_per_atom": -0.481, "structure_is_from": "the Materials Project"}], "energy_above_that_mixture_meV_per_atom": 51}, "structure": {"cell": {"a": 3.948, "c": 23.543}, "sites": [["Mg", "2a", 0, 0, 0], ["Ta", "4e", 0, 0, 0.3343], ["Pd", "2b", 0, 0, 0.5], ["Pd", "4d", 0, 0.5, 0.25], ["Pd", "4e", 0, 0, 0.1658], ["Pd", "8g", 0, 0.5, 0.0864]], "relaxed_in": "r²SCAN", "before_relaxation": {"source": "a calculated one, made by putting other elements into a structure from the Materials Project or the Crystallography Open Database and relaxing it with the learned potential PET-OMat", "space_group": "I4/mmm", "cell": {"a": 3.98, "c": 23.755}, "sites": [["Mg", "2a", 0, 0, 0], ["Ta", "4e", 0, 0, 0.3344], ["Pd", "2b", 0, 0, 0.5], ["Pd", "4d", 0, 0.5, 0.25], ["Pd", "4e", 0, 0, 0.1661], ["Pd", "8g", 0, 0.5, 0.0869]]}}, "notes_on_the_results": {"notes": ["Another structure of this formula, one from Alexandria in space group P4/mmm, lies 36 meV per atom below the crystal. That structure has a formation energy of −0.517 eV per atom and 15.2 Å³ per atom, and is listed with 12 atoms in its primitive cell. On its own mesh of k-points, that structure's gap is zero in r²SCAN.", "No lower state came from starting with parallel or opposed spins."]}, "run_times": {"relaxation_and_ground_state": ["The learned potential PET-MAD, first guess at the structure, which DFT may not use (12 atoms): 20 s on 4 vCPUs (AMD EPYC).", "r²SCAN single point, 12 runs: from 7 s (12 atoms, 200 k-points, light settings) to 58 s (24 atoms, 100 k-points, spin-polarised, light settings) on 4 vCPUs, summing to 5.0 min.", "r²SCAN relaxation (12 atoms, 200 k-points, 5 steps): 14 s on 4 vCPUs (Intel Xeon 6975P-C).", "r²SCAN single point with band energies (12 atoms, 256 k-points, bands at 119 k-points): 33 s on 4 vCPUs (Intel Xeon Platinum 8488C).", "r²SCAN single point with density of states (12 atoms, 144 k-points, 1,152-point k-mesh for the density of states): 11 s on 4 vCPUs (AMD EPYC 9R45).", "r²SCAN+SOC single point with density of states (12 atoms, 144 k-points, 1,152-point k-mesh for the density of states): 4 s on one H100 GPU.", "Together these used 25 vCPU-minutes and 4 s of an H100."]}}